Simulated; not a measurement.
{"series": "dissociative adsorption, as the face changes (reaction: SiH₃CH₃(g) → SiH₂CH₃* + H*; crystal: 4H-SiC; cover of the other sites: H; site: an atom of a step's edge and the lower terrace's nearest)", "what_changes": "the face", "about": "These values are gathered from the members' own records, and the series may have further members that aren't given here. A pair of members is compared in the methods that have both. The methods disagree on it if two put it in opposite orders, each by more than any stated margin, and it's otherwise too close to tell if one is within that margin. Signs are counted likewise. A percentage is null where the mean size is within the margin. Agreement between methods doesn't show that they're right.", "quantities": [{"quantity": "the barrier from the lowest earlier minimum on the surface to the saddle, in eV"}, {"quantity": "the largest rise on the whole way from the reactants to the products, any desorption included, in eV"}, {"quantity": "the saddle's energy from the gas, in eV"}, {"quantity": "the adsorption energy, in eV", "methods_and_checks": ["Plane-wave PAW DFT on slabs in the DFT code, with no zero-point terms. A learned potential proposed the structures, r²SCAN+rVV10 converged them, and any other method is a single point on those. This sort of step missed our check against measurements. Against 3 measured activation energies of hydrides' and HCl's sticking on Si(001) and Ge(001), with zero-point terms added and the lowest of our mechanisms for each, r²SCAN+rVV10 was off by 0.33 eV on average (98% of their mean size), and too low in each. On the same structures the error was 0.26 eV (77%) in HSE06-D3(BJ), 0.21 eV (62%) in rev-vdW-DF2, 0.19 eV (57%) in RPBE. An apparent activation energy of sticking is only a rough measure of the saddle's energy from the gas. RPBE has no dispersion term, so can put a state that dispersion binds, as it does a large adsorbed molecule, far too high. The methods' agreement is therefore also counted without it."], "members": [{"member": "(000-1) with bilayer steps, at an atom of a step's edge and the lower terrace's nearest (bare Si and bare C)", "note": "Its own record lists a doubt. Its reaction energy is for the product in which SiH₂CH₃ goes to the Si atom and H to the C atom, and its other values are for a path on which SiH₂CH₃ goes to the C atom and H to the Si atom.", "r²SCAN+rVV10": -0.6, "HSE06-D3(BJ)": -0.89, "rev-vdW-DF2": -0.69, "RPBE": 0.06}, {"member": "(0001) with bilayer steps, at an atom of a step's edge and the lower terrace's nearest (bare C and bare Si)", "note": "Its own record lists a doubt. Its reaction energy is for the product in which SiH₂CH₃ goes to the C atom and H to the Si atom, and its other values are for a path on which SiH₂CH₃ goes to the Si atom and H to the C atom.", "r²SCAN+rVV10": -0.71, "HSE06-D3(BJ)": -1.05, "rev-vdW-DF2": -0.82, "RPBE": 0.03}], "agreement": {"margin": 0.03, "all methods but RPBE": {"on_each_member's_sign": {"agree": 2, "disagree": 0}, "on_each_pair's_order": {"agree": 1, "disagree": 0}}, "all methods": {"on_each_member's_sign": {"agree": 0, "disagree": 1, "too_close_to_tell": 1}, "on_each_pair's_order": {"agree": 0, "disagree": 0, "too_close_to_tell": 1}}, "HSE06-D3(BJ) against r²SCAN+rVV10": {"on_each_member's_sign": {"agree": 2, "disagree": 0}, "on_each_pair's_order": {"agree": 1, "disagree": 0}, "mean_difference": -0.315, "mean_absolute_difference_as_percent_of_the_mean_size": 48.1, "mean_absolute_difference_in_changes_between_members_as_percent_of_their_mean_size": 45.5}, "rev-vdW-DF2 against r²SCAN+rVV10": {"on_each_member's_sign": {"agree": 2, "disagree": 0}, "on_each_pair's_order": {"agree": 1, "disagree": 0}, "mean_difference": -0.1, "mean_absolute_difference_as_percent_of_the_mean_size": 15.3, "mean_absolute_difference_in_changes_between_members_as_percent_of_their_mean_size": 18.2}, "RPBE against r²SCAN+rVV10": {"on_each_member's_sign": {"agree": 0, "disagree": 1, "too_close_to_tell": 1}, "on_each_pair's_order": {"agree": 0, "disagree": 0, "too_close_to_tell": 1}, "mean_difference": 0.7, "mean_absolute_difference_as_percent_of_the_mean_size": 106.9, "mean_absolute_difference_in_changes_between_members_as_percent_of_their_mean_size": 72.7}}}, {"quantity": "the reaction energy, in eV", "methods_and_checks": ["Plane-wave PAW DFT on slabs in the DFT code, with no zero-point terms. A learned potential proposed the structures, r²SCAN+rVV10 converged them, and any other method is a single point on those. This sort of step missed our check against measurements. Against 3 measured activation energies of hydrides' and HCl's sticking on Si(001) and Ge(001), with zero-point terms added and the lowest of our mechanisms for each, r²SCAN+rVV10 was off by 0.33 eV on average (98% of their mean size), and too low in each. On the same structures the error was 0.26 eV (77%) in HSE06-D3(BJ), 0.21 eV (62%) in rev-vdW-DF2, 0.19 eV (57%) in RPBE. An apparent activation energy of sticking is only a rough measure of the saddle's energy from the gas. RPBE has no dispersion term, so can put a state that dispersion binds, as it does a large adsorbed molecule, far too high. The methods' agreement is therefore also counted without it."], "members": [{"member": "(000-1) with bilayer steps, at an atom of a step's edge and the lower terrace's nearest (bare Si and bare C)", "note": "Its own record lists a doubt. Its reaction energy is for the product in which SiH₂CH₃ goes to the Si atom and H to the C atom, and its other values are for a path on which SiH₂CH₃ goes to the C atom and H to the Si atom.", "r²SCAN+rVV10": -3.36, "HSE06-D3(BJ)": -3.76, "rev-vdW-DF2": -3.33, "RPBE": -2.62}, {"member": "(0001) with bilayer steps, at an atom of a step's edge and the lower terrace's nearest (bare C and bare Si)", "note": "Its own record lists a doubt. Its reaction energy is for the product in which SiH₂CH₃ goes to the C atom and H to the Si atom, and its other values are for a path on which SiH₂CH₃ goes to the Si atom and H to the C atom.", "r²SCAN+rVV10": -3.26, "HSE06-D3(BJ)": -3.68, "rev-vdW-DF2": -3.23, "RPBE": -2.33}], "agreement": {"margin": 0.03, "all methods but RPBE": {"on_each_member's_sign": {"agree": 2, "disagree": 0}, "on_each_pair's_order": {"agree": 1, "disagree": 0}}, "all methods": {"on_each_member's_sign": {"agree": 2, "disagree": 0}, "on_each_pair's_order": {"agree": 1, "disagree": 0}}, "HSE06-D3(BJ) against r²SCAN+rVV10": {"on_each_member's_sign": {"agree": 2, "disagree": 0}, "on_each_pair's_order": {"agree": 1, "disagree": 0}, "mean_difference": -0.41, "mean_absolute_difference_as_percent_of_the_mean_size": 12.4, "mean_absolute_difference_in_changes_between_members_as_percent_of_their_mean_size": 20.0}, "rev-vdW-DF2 against r²SCAN+rVV10": {"on_each_member's_sign": {"agree": 2, "disagree": 0}, "on_each_pair's_order": {"agree": 1, "disagree": 0}, "mean_difference": 0.03, "mean_absolute_difference_as_percent_of_the_mean_size": 0.9, "mean_absolute_difference_in_changes_between_members_as_percent_of_their_mean_size": 0.0}, "RPBE against r²SCAN+rVV10": {"on_each_member's_sign": {"agree": 2, "disagree": 0}, "on_each_pair's_order": {"agree": 1, "disagree": 0}, "mean_difference": 0.835, "mean_absolute_difference_as_percent_of_the_mean_size": 25.2, "mean_absolute_difference_in_changes_between_members_as_percent_of_their_mean_size": 190.0}}}]}